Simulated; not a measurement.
{"formula": "Y6Bi2Sb3Te", "space_group": "C2/m", "property": "plasma frequency and Fermi velocity", "method": {"name": "r²SCAN+rVV10", "program": "The DFT code and BoltzTraP2 26.3.1", "known_error": "In our tests on 28 metals, its plasma frequencies missed the measured ones by 13% in the median and were mostly too high, most of all in the magnets Fe and FeSn, at 1.7 and 2.6 times the measured."}, "notes": ["BoltzTraP2 interpolated the bands from 3554 irreducible k-points. The sums over the Fermi surface are at 300 K, without spin–orbit coupling. The plasma frequency is Drude's, unscreened. All electrons are taken to have one mean free path λ, which isn't calculated. Correlations that make electrons heavier are left out."], "structure": {"cell": {"a": 19.154, "b": 4.395, "c": 8.788, "beta": 103.29}, "sites": [["Y", "4i", 0.1656, 0, 0.0862], ["Y", "4i", 0.1693, 0, 0.5811], ["Y", "4i", 0.4989, 0, 0.7571], ["Bi", "4i", 0.3339, 0, 0.168], ["Sb", "2a", 0, 0, 0], ["Sb", "4i", 0.3344, 0, 0.6662], ["Te", "2c", 0, 0, 0.5]], "relaxed_in": "r²SCAN+rVV10", "starting_structure": "a calculated one from the Alexandria database"}, "values": {"plasma_frequency_eV": 3.01, "rms_fermi_velocity_1e5_m_per_s": 7.28, "resistivity_times_mean_free_path_1e-16_ohm_m2": 40.0, "lowest_plasma_frequency_eV": 2.86, "highest_plasma_frequency_eV": 3.11, "resistivity_times_mean_free_path_along_best_axis_1e-16_ohm_m2": 37.3, "resistivity_times_mean_free_path_along_worst_axis_1e-16_ohm_m2": 45.5}, "ground_state": {"method": "r²SCAN+rVV10", "program": "dft", "energy_above_hull_meV_per_atom": 3, "magnetic_order": "none"}, "notes_on_the_results": {"notes": ["The plasma frequency is 3.11 eV along b, 3.06 normal to the ab plane and 2.86 along a, with a root mean square of 3.01. On their own k-mesh, these sums have 0.20 states per eV and atom at the Fermi level.", "The resistivity times λ is 37.3 × 10⁻¹⁶ Ω m² along b, 38.3 normal to the ab plane and 45.5 along a, with a harmonic mean of 40.0."]}, "run_times": {"this_property": ["r²SCAN+rVV10 single point with band energies, 10 runs (12 atoms, 135 k-points): from 15 s (bands at 69 k-points) to 97 s (bands at 1,777 k-points) on 16 vCPUs (AMD EPYC), summing to 7.3 min.", "BoltzTraP2, band interpolation and Boltzmann transport, 4 runs (12 atoms, 5 bands): from 4 s (429 irreducible k-points) to 9 s (1,171 irreducible k-points) on 4 vCPUs (AMD EPYC), summing to 23 s.", "BoltzTraP2, band interpolation and Boltzmann transport (12 atoms, 5 bands, 3,554 irreducible k-points): 34 s on 32 vCPUs (Intel Xeon).", "Together these used 2.3 vCPU-hours."]}}